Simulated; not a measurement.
{"formula": "In3Ga3Sn", "space_group": "R-3", "property": "Mössbauer parameters", "of": {"nucleus": "119Sn"}, "method": {"name": "r²SCAN", "program": "dft", "known_error": "In our tests its isomer shifts missed 27 measured ones by 0.12 mm/s on average, and its splittings were typically a quarter off, and too large for tin(II)."}, "notes": ["The parameters are for atoms at rest. Velocities are for the γ ray of 23.87 keV. The splitting has the sign of eQVzz, for the excited level's tabulated quadrupole moment Q of −132 mb (Stone, IAEA, INDC(NDS)-0833, 2021).", "The isomer shift is against CaSnO₃ or SnO₂, from the density at the nucleus by a straight line that is fitted to the measured shifts of 27 sites. How well it ranks similar crystals hasn't been tested.", "Spin–orbit coupling is left out, which can move the gradients at and beside In and Sn. In our tests it moved some heavy elements' by next to nothing, and Bi's in Bi₂Se₃ by over half.", "The remaining notes are on the crystal's structure and ground state.", "r²SCAN puts grey tin, the reference for Sn, about 0.1 eV per atom too far below white tin, the metal (against the real difference in Mehl et al., arXiv:2010.07168). So a metal's formation energy can be about 0.1 eV too high for each Sn atom, as our fit to measured intermetallics also finds, with a wide scatter. That changes its energy above the hull only where elemental Sn is a competing phase."], "caution": "Some of these results are doubtful; see the notes after them.", "structure": {"cell": {"a": 8.206, "c": 17.119}, "sites": [["In", "18f", 0.1119, 0.2544, 0.4214], ["Ga", "18f", 0.1269, 0.28, 0.9465], ["Sn", "6c", 0, 0, 0.1794]], "relaxed_in": "r²SCAN", "starting_structure": "a calculated one from the Alexandria database"}, "values": {"sites": {"Sn": {"isomer_shift_mm_per_s": 2.54, "quadrupole_splitting_mm_per_s": 0.06}}}, "ground_state": {"method": "r²SCAN", "program": "dft", "energy_above_hull_meV_per_atom": 108, "magnetic_order": "none"}, "notes_on_the_results": {"notes": ["At Sn, a coarser mesh of k-points changes the quadrupole splitting by 0.02 mm/s.", "So its gradient, in 10²¹ V/m², isn't given as a value: Vzz = −0.69 along c and η = 0.", "By Löwdin's projections, Sn's valence shell holds 1.45 s and 2.33 p electrons, of which the p orbital along the axis of Vzz holds 0.77 electrons, and the two across it 0.78 each on average. These counts move charge from anions to cations, so they compare only between sites with like neighbours, and to about 0.03 electron. In our tests an imbalance of under 0.2 electron followed the gradient poorly. In a few test crystals an s electron was worth about +3.6 mm/s of shift, and a p electron −0.4.", "The remaining notes are on the crystal's structure and ground state.", "The crystal's relaxation moved far from the starting structure.", "Started from a learned potential's guess instead, DFT relaxes the crystal into another form, with space group R-3 and 25.58 Å³ per atom, which is 6 meV per atom lower, and which the energy above the hull doesn't count."]}, "run_times": {"this_property": ["r²SCAN single point with electric field gradients, 2 runs (14 atoms): 10 s (324 k-points) and 22 s (640 k-points) on 16 vCPUs (AMD EPYC).", "r²SCAN single point (14 atoms, 324 k-points): 18 s on 16 vCPUs (AMD EPYC).", "Together these used 13 vCPU-minutes."]}}